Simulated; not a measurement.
{"material": "amorphous Al₀.₅Hf₀.₅O₁.₂₇N₀.₃₂ on InSb", "family": "amorphous insulators on silicon, germanium and other cubic channels", "design": {"channel": "InSb", "host": "Al", "guest": "Hf", "share": 0.5, "nitrogen": 0.2}, "what": "one periodic stack of amorphous Al₀.₅Hf₀.₅O₁.₂₇N₀.₃₂ and InSb(001), with two interfaces", "formula": "Al38Hf38In48N26O106Sb40", "method": "A stack is periodic, with two abrupt interfaces on InSb(001), and has no native oxide, interlayer, hydrogen or fixed charge. Both of the channel's faces end in In. The insulator has just enough extra anions to take the electrons of the faces' cut bonds. The insulator was melted and quenched between the faces by the learned potential PET-MAD, with every mass set to 25 u, under restraints that keep the channel whole, its back bonds free of anions, the anions apart and the film unpolarised. Then r²SCAN relaxed it for up to about eight steps at one k-point, with the channel's inner planes held, and lined up the two sides by the potentials at their atoms. The insulator's edges are medians over 6 cells of the glass alone, which PET-MAD quenched and r²SCAN relaxed. They are from PBE0 with 1/ε∞ of exact exchange, in one snapshot of PET-MAD's zero-point and 300 K vibrations. The channel's edges are HSE06's at r²SCAN's lattice, with the valence edge raised as spin–orbit coupling raises r²SCAN's. The code is our DFT code, but for the channel's lattice and spin–orbit shift and the glass's ε∞, which are VASP's.", "check_against_measurements": {"summary": "This method failed its check, against internal photoemission from one group on 12 channels and photoemission from seven groups on silicon. Between channels, a change in the insulator's conduction edge over the channel's valence edge was 0.68 eV off (root mean square), where 0.5 was allowed and predicting no change gives 0.70. A change of insulator was 0.69 eV off for electrons, against 0.64, and 0.87 for holes, against 0.92. Without silica, both were about twice as far off as predicting no change. Against internal photoemission, the conduction edges of insulators other than silica lay 0.5 eV too low on silicon, on average, and 0.5 eV too high on germanium. Barriers for holes were 0.7 eV too high on average, and Al₂O₃'s and HfO₂'s on silicon 0.9 to 2.3 eV too high. Nine of the alloy channels weren't compared, SiGe among them. The channel's gap, which the barrier for electrons subtracts, is unchecked, as are the density, the permittivity and the bonds.", "properties": {}}, "caveats": ["The potential feels no long-range field, and it sets where the ions near the interface end up, and so the interface's dipole. Melting eight pairs again in r²SCAN moved their mean barriers by up to 0.7 eV, and the standard errors leave that out.", "A stack has a gap if r²SCAN gives it over 0.3 eV at its one k-point. The others are averaged in, and the mean is unsound if they are the majority.", "By our own rule, a cell is partly crystallised if its cations' strongest Bragg peak is over half a perfect crystal's. Glassy ones have 0.15 to 0.4 of it, and some lie between.", "The hybrid's gaps of these glasses can miss those of real films by about 2 eV either way. Silica's is 9.9 eV against a measured 8.9 (Afanas'ev and Stesmans, 2000)."], "caution": "Some of these results are doubtful; see the notes after them.", "against_photoemission": "This very pair wasn't compared. In the check's Al₂O₃ on InSb, the insulator's conduction edge over the channel's valence edge is 0.12 eV above one group's measured value, and the barrier for holes is 0.94 eV above what follows from that group's gap of the insulator. Nitrogen moves the valence edge, and this design may miss by another amount.", "this_stack": {"electron_barrier_ev": 2.96, "hole_barrier_ev": 2.535, "r2scan_gap_at_one_k_point_ev": 0.966}, "mean_of_all_stacks": {"electron_barrier_ev": 2.997, "hole_barrier_ev": 2.497, "percent_with_a_gap": 90.0}, "partly_crystallised": false, "strongest_bragg_peak_of_the_cations": 0.136, "mean_atom_of_the_channel_faces": {"bonds_to_insulator_anions": 2.188, "bonds_to_insulator_cations": 0.25, "bonds_along_the_face": 0.0, "share_with_under_four_bonds": 0.062}, "largest_force_left_ev_angstrom": 0.057, "quench_ps": 13.8, "structure_from_learned_potential": {"lattice_angstrom": [[13.113, 0.0, 0.0], [0.0, 13.113, 0.0], [0.0, 0.0, 33.831]], "sites_fractional": [["In", 0.9571, 0.0148, 0.489], ["In", 0.297, 0.272, 0.4699], ["In", 0.9684, 0.464, 0.4694], ["In", 0.2638, 0.7707, 0.4813], ["In", 0.4628, 0.9708, 0.4914], ["In", 0.7432, 0.2988, 0.4843], ["In", 0.4709, 0.478, 0.4906], ["In", 0.8035, 0.7571, 0.4978], ["Sb", 0.1292, 0.3645, 0.4323], ["Sb", 0.3776, 0.1042, 0.4313], ["Sb", 0.1142, 0.8903, 0.4409], ["Sb", 0.3789, 0.6244, 0.4384], ["Sb", 0.6095, 0.3939, 0.4333], ["Sb", 0.8466, 0.1364, 0.4363], ["Sb", 0.6261, 0.8644, 0.4474], ["Sb", 0.8677, 0.6291, 0.4332], ["In", 0.9908, 0.2379, 0.3877], ["In", 0.2396, 0.9911, 0.386], ["In", 0.0063, 0.7565, 0.3891], ["In", 0.2528, 0.505, 0.3877], ["In", 0.5009, 0.247, 0.3875], ["In", 0.7354, 0.9911, 0.3906], ["In", 0.507, 0.7531, 0.3908], ["In", 0.7463, 0.5005, 0.3854], ["Sb", 0.125, 0.125, 0.3392], ["Sb", 0.375, 0.375, 0.3392], ["Sb", 0.125, 0.625, 0.3392], ["Sb", 0.375, 0.875, 0.3392], ["Sb", 0.625, 0.125, 0.3392], ["Sb", 0.875, 0.375, 0.3392], ["Sb", 0.625, 0.625, 0.3392], ["Sb", 0.875, 0.875, 0.3392], ["In", 0.0, 0.0, 0.2907], ["In", 0.25, 0.25, 0.2907], ["In", 0.0, 0.5, 0.2907], ["In", 0.25, 0.75, 0.2907], ["In", 0.5, 0.0, 0.2907], ["In", 0.75, 0.25, 0.2907], ["In", 0.5, 0.5, 0.2907], ["In", 0.75, 0.75, 0.2907], ["Sb", 0.125, 0.375, 0.2423], ["Sb", 0.375, 0.125, 0.2423], ["Sb", 0.125, 0.875, 0.2423], ["Sb", 0.375, 0.625, 0.2423], ["Sb", 0.625, 0.375, 0.2423], ["Sb", 0.875, 0.125, 0.2423], ["Sb", 0.625, 0.875, 0.2423], ["Sb", 0.875, 0.625, 0.2423], ["In", 0.0, 0.25, 0.1938], ["In", 0.25, 0.0, 0.1938], ["In", 0.0, 0.75, 0.1938], ["In", 0.25, 0.5, 0.1938], ["In", 0.5, 0.25, 0.1938], ["In", 0.75, 0.0, 0.1938], ["In", 0.5, 0.75, 0.1938], ["In", 0.75, 0.5, 0.1938], ["Sb", 0.125, 0.125, 0.1454], ["Sb", 0.375, 0.375, 0.1454], ["Sb", 0.125, 0.625, 0.1454], ["Sb", 0.375, 0.875, 0.1454], ["Sb", 0.625, 0.125, 0.1454], ["Sb", 0.875, 0.375, 0.1454], ["Sb", 0.625, 0.625, 0.1454], ["Sb", 0.875, 0.875, 0.1454], ["In", 0.9973, 0.9985, 0.0959], ["In", 0.2604, 0.2413, 0.0997], ["In", 0.004, 0.4988, 0.0968], ["In", 0.2451, 0.7518, 0.0946], ["In", 0.5033, 0.9968, 0.0979], ["In", 0.7429, 0.2545, 0.0997], ["In", 0.508, 0.4978, 0.0948], ["In", 0.756, 0.741, 0.0946], ["Sb", 0.1318, 0.3623, 0.0534], ["Sb", 0.4036, 0.1425, 0.0524], ["Sb", 0.1189, 0.8782, 0.0429], ["Sb", 0.384, 0.6312, 0.0479], ["Sb", 0.6441, 0.3744, 0.0423], ["Sb", 0.8449, 0.1115, 0.0557], ["Sb", 0.6123, 0.8606, 0.0476], ["Sb", 0.8815, 0.6111, 0.0426], ["In", 0.0016, 0.2156, 0.0191], ["In", 0.2686, 0.0169, 0.0131], ["In", 0.9908, 0.7476, 0.9918], ["In", 0.2905, 0.4613, 0.0121], ["In", 0.5047, 0.2779, 0.9878], ["In", 0.7072, 0.0014, 0.9994], ["In", 0.4511, 0.8012, 0.9943], ["In", 0.8237, 0.4317, 0.9955], ["O", 0.2391, 0.9323, 0.8125], ["O", 0.8664, 0.3357, 0.8277], ["Al", 0.7838, 0.9276, 0.5538], ["O", 0.32, 0.599, 0.8054], ["Al", 0.8882, 0.013, 0.8016], ["Al", 0.2178, 0.7809, 0.6978], ["N", 0.1101, 0.453, 0.8453], ["N", 0.7353, 0.2287, 0.8959], ["N", 0.7025, 0.5225, 0.8681], ["N", 0.8793, 0.8956, 0.598], ["N", 0.4106, 0.3309, 0.5045], ["N", 0.3656, 0.3507, 0.9764], ["O", 0.6826, 0.5945, 0.6788], ["Hf", 0.0825, 0.0072, 0.7267], ["N", 0.8925, 0.8833, 0.5177], ["Hf", 0.9571, 0.4692, 0.8437], ["O", 0.3662, 0.1961, 0.6583], ["N", 0.8689, 0.3847, 0.5127], ["O", 0.108, 0.0024, 0.8633], ["O", 0.8342, 0.4383, 0.6948], ["O", 0.1978, 0.6661, 0.5181], ["O", 0.2297, 0.143, 0.8989], ["Hf", 0.8406, 0.7397, 0.6047], ["Hf", 0.4055, 0.4387, 0.9214], ["N", 0.5409, 0.7133, 0.8636], ["O", 0.9477, 0.3604, 0.8907], ["O", 0.8537, 0.2119, 0.6775], ["O", 0.1114, 0.2152, 0.8322], ["Hf", 0.0967, 0.6231, 0.5536], ["O", 0.3375, 0.8222, 0.6771], ["Al", 0.0354, 0.6351, 0.6686], ["O", 0.6784, 0.2963, 0.6487], ["O", 0.0217, 0.0239, 0.7811], ["O", 0.6679, 0.42, 0.748], ["O", 0.2751, 0.5076, 0.9525], ["Hf", 0.267, 0.2507, 0.9471], ["Hf", 0.1801, 0.3238, 0.8624], ["O", 0.7983, 0.7112, 0.8582], ["Al", 0.5626, 0.6188, 0.7582], ["O", 0.5446, 0.7385, 0.6813], ["Hf", 0.234, 0.6373, 0.9306], ["Hf", 0.6287, 0.9526, 0.8042], ["Hf", 0.4669, 0.837, 0.7188], ["O", 0.0888, 0.6635, 0.9526], ["Al", 0.5652, 0.2072, 0.8111], ["Hf", 0.5028, 0.5928, 0.6664], ["O", 0.6894, 0.221, 0.7989], ["Al", 0.6195, 0.8145, 0.5866], ["Al", 0.3292, 0.0764, 0.5735], ["Hf", 0.4297, 0.5931, 0.8498], ["Al", 0.9508, 0.6101, 0.7659], ["O", 0.0569, 0.7689, 0.5754], ["Hf", 0.2732, 0.6224, 0.6274], ["O", 0.6917, 0.6369, 0.7684], ["Hf", 0.721, 0.4569, 0.6527], ["Al", 0.1415, 0.0509, 0.6422], ["O", 0.9706, 0.3305, 0.6457], ["O", 0.1859, 0.9175, 0.9248], ["N", 0.3291, 0.3127, 0.8915], ["Hf", 0.7163, 0.1614, 0.5732], ["O", 0.272, 0.7616, 0.5961], ["Hf", 0.1691, 0.856, 0.8629], ["O", 0.042, 0.3555, 0.7149], ["N", 0.205, 0.1117, 0.5985], ["Al", 0.9871, 0.8848, 0.5597], ["O", 0.3409, 0.6022, 0.6814], ["Hf", 0.1731, 0.6004, 0.8322], ["Hf", 0.8783, 0.2149, 0.8705], ["N", 0.1245, 0.1338, 0.6897], ["N", 0.1495, 0.715, 0.6574], ["N", 0.7923, 0.0094, 0.9484], ["Al", 0.2606, 0.3744, 0.7639], ["Al", 0.4616, 0.0376, 0.9497], ["O", 0.262, 0.0141, 0.6718], ["O", 0.473, 0.9637, 0.6772], ["O", 0.0151, 0.5967, 0.7208], ["O", 0.6404, 0.2478, 0.5322], ["O", 0.887, 0.9001, 0.83], ["O", 0.2028, 0.1251, 0.9726], ["N", 0.7034, 0.7629, 0.6253], ["Al", 0.3604, 0.9397, 0.6516], ["O", 0.9695, 0.9645, 0.6931], ["O", 0.7794, 0.1094, 0.6243], ["Hf", 0.8898, 0.9987, 0.645], ["O", 0.1917, 0.4864, 0.7485], ["Hf", 0.1553, 0.0788, 0.8158], ["Al", 0.0151, 0.6926, 0.9081], ["O", 0.317, 0.1096, 0.8281], ["O", 0.9914, 0.5208, 0.5918], ["O", 0.4652, 0.5842, 0.9178], ["O", 0.0607, 0.9889, 0.5441], ["O", 0.4571, 0.4461, 0.8599], ["O", 0.8772, 0.5033, 0.7779], ["Hf", 0.38, 0.1486, 0.8811], ["Al", 0.1453, 0.805, 0.6152], ["O", 0.1891, 0.3142, 0.6442], ["O", 0.001, 0.5561, 0.5182], ["Hf", 0.4879, 0.8659, 0.8757], ["Al", 0.5563, 0.6834, 0.9182], ["O", 0.1866, 0.5371, 0.5917], ["Hf", 0.0788, 0.4044, 0.6127], ["O", 0.5978, 0.1435, 0.6856], ["O", 0.1556, 0.8722, 0.7307], ["O", 0.9737, 0.1629, 0.5201], ["O", 0.491, 0.3319, 0.693], ["O", 0.5386, 0.5705, 0.806], ["O", 0.3049, 0.7474, 0.9588], ["Al", 0.1314, 0.2728, 0.6912], ["Hf", 0.7881, 0.5959, 0.9108], ["O", 0.4916, 0.3407, 0.5953], ["Hf", 0.3852, 0.0117, 0.7894], ["O", 0.4428, 0.0115, 0.8976], ["O", 0.5297, 0.0801, 0.8025], ["O", 0.2213, 0.0725, 0.7588], ["N", 0.0119, 0.8079, 0.874], ["O", 0.8516, 0.3049, 0.7469], ["N", 0.7699, 0.4591, 0.9398], ["Al", 0.091, 0.4832, 0.7151], ["Al", 0.8159, 0.2504, 0.7917], ["O", 0.6812, 0.8073, 0.8009], ["O", 0.8321, 0.0432, 0.8764], ["N", 0.9898, 0.104, 0.6202], ["O", 0.3738, 0.4376, 0.7563], ["O", 0.181, 0.7576, 0.8145], ["O", 0.9875, 0.9647, 0.9277], ["O", 0.7834, 0.4788, 0.6023], ["Al", 0.2357, 0.8271, 0.7737], ["O", 0.7129, 0.8122, 0.5468], ["O", 0.463, 0.7119, 0.7546], ["Hf", 0.3474, 0.5884, 0.7437], ["O", 0.8408, 0.6549, 0.5531], ["O", 0.8448, 0.2527, 0.5795], ["N", 0.0166, 0.6195, 0.8134], ["O", 0.5377, 0.5085, 0.5428], ["O", 0.6782, 0.6732, 0.936], ["Al", 0.5007, 0.4768, 0.5893], ["N", 0.9801, 0.1687, 0.9161], ["O", 0.4099, 0.5619, 0.6128], ["Hf", 0.9267, 0.7449, 0.8297], ["O", 0.7656, 0.0551, 0.54], ["O", 0.4947, 0.2299, 0.8565], ["Al", 0.9176, 0.0709, 0.9492], ["Hf", 0.6632, 0.6482, 0.8334], ["O", 0.4758, 0.903, 0.8182], ["O", 0.4946, 0.7747, 0.5826], ["O", 0.284, 0.338, 0.8142], ["Al", 0.9382, 0.2821, 0.5402], ["Hf", 0.29, 0.1365, 0.7084], ["O", 0.7658, 0.0221, 0.6875], ["O", 0.8824, 0.7292, 0.7694], ["O", 0.6301, 0.9599, 0.8672], ["Hf", 0.0664, 0.1318, 0.5693], ["O", 0.7367, 0.8079, 0.7144], ["O", 0.88, 0.1441, 0.8133], ["Al", 0.3798, 0.8322, 0.572], ["O", 0.1132, 0.9251, 0.6284], ["O", 0.5467, 0.3727, 0.9318], ["O", 0.488, 0.3057, 0.7913], ["Hf", 0.5215, 0.3937, 0.7429], ["O", 0.1469, 0.6827, 0.8832], ["Al", 0.3062, 0.8684, 0.9357], ["O", 0.3583, 0.8584, 0.5204], ["Al", 0.9061, 0.2188, 0.6265], ["Al", 0.2733, 0.2247, 0.6207], ["Al", 0.5161, 0.0225, 0.5838], ["O", 0.1372, 0.3205, 0.9264], ["O", 0.5663, 0.1469, 0.5995], ["N", 0.0557, 0.2983, 0.5701], ["Hf", 0.8897, 0.8966, 0.8951], ["N", 0.5022, 0.5416, 0.7216], ["O", 0.6256, 0.9509, 0.5855], ["Hf", 0.8728, 0.5082, 0.5569], ["O", 0.5765, 0.487, 0.633], ["O", 0.4096, 0.1627, 0.9442], ["O", 0.4197, 0.0951, 0.7374], ["O", 0.5928, 0.0594, 0.9553], ["Al", 0.4123, 0.3358, 0.8358], ["O", 0.9469, 0.3306, 0.9787], ["N", 0.3868, 0.9625, 0.5991], ["Al", 0.7298, 0.1545, 0.6711], ["O", 0.353, 0.8895, 0.7542], ["O", 0.353, 0.2139, 0.5789], ["O", 0.7727, 0.9837, 0.7727], ["O", 0.2365, 0.2803, 0.7269], ["Al", 0.529, 0.0493, 0.7105], ["O", 0.2514, 0.713, 0.7411], ["O", 0.0137, 0.0822, 0.9855], ["Al", 0.7533, 0.7529, 0.7617], ["Al", 0.0026, 0.3035, 0.9321], ["Al", 0.7977, 0.432, 0.7466], ["Hf", 0.4813, 0.2442, 0.5455], ["Hf", 0.6994, 0.0729, 0.9053], ["Al", 0.7223, 0.9449, 0.7252], ["Hf", 0.6814, 0.3847, 0.9024], ["O", 0.2931, 0.5685, 0.8791], ["Al", 0.9112, 0.3239, 0.6978], ["N", 0.3777, 0.9427, 0.9739], ["O", 0.5075, 0.8043, 0.934], ["Hf", 0.1152, 0.0609, 0.926], ["O", 0.9245, 0.6809, 0.647], ["O", 0.1001, 0.5111, 0.6641], ["O", 0.9427, 0.5834, 0.8889], ["N", 0.5844, 0.9442, 0.7407], ["O", 0.9055, 0.7533, 0.936], ["Al", 0.6815, 0.7289, 0.675], ["O", 0.3311, 0.8355, 0.8841], ["N", 0.4486, 0.0795, 0.538], ["Hf", 0.5262, 0.2567, 0.646]]}, "structure_after_r2scan": {"lattice_angstrom": [[13.113, 0.0, 0.0], [0.0, 13.113, 0.0], [0.0, 0.0, 33.831]], "sites_fractional": [["In", 0.9563, 0.0232, 0.4905], ["In", 0.2973, 0.276, 0.4722], ["In", 0.9754, 0.4718, 0.4689], ["In", 0.2671, 0.7781, 0.4814], ["In", 0.467, 0.9784, 0.4902], ["In", 0.7514, 0.3063, 0.4836], ["In", 0.4751, 0.4835, 0.4897], ["In", 0.8089, 0.7631, 0.4976], ["Sb", 0.1327, 0.3679, 0.4321], ["Sb", 0.3744, 0.1075, 0.4315], ["Sb", 0.114, 0.8943, 0.4418], ["Sb", 0.38, 0.6299, 0.4387], ["Sb", 0.6126, 0.3955, 0.4328], ["Sb", 0.8484, 0.1414, 0.4362], ["Sb", 0.6285, 0.8675, 0.4475], ["Sb", 0.87, 0.6331, 0.4333], ["In", 0.9941, 0.2408, 0.3878], ["In", 0.239, 0.991, 0.3859], ["In", 0.0094, 0.7588, 0.3892], ["In", 0.2558, 0.5083, 0.3878], ["In", 0.5016, 0.2474, 0.388], ["In", 0.7372, 0.9937, 0.3908], ["In", 0.5093, 0.7553, 0.3907], ["In", 0.7489, 0.5036, 0.3854], ["Sb", 0.125, 0.125, 0.3392], ["Sb", 0.375, 0.375, 0.3392], ["Sb", 0.125, 0.625, 0.3392], ["Sb", 0.375, 0.875, 0.3392], ["Sb", 0.625, 0.125, 0.3392], ["Sb", 0.875, 0.375, 0.3392], ["Sb", 0.625, 0.625, 0.3392], ["Sb", 0.875, 0.875, 0.3392], ["In", 0.0, 0.0, 0.2907], ["In", 0.25, 0.25, 0.2907], ["In", 0.0, 0.5, 0.2907], ["In", 0.25, 0.75, 0.2907], ["In", 0.5, 0.0, 0.2907], ["In", 0.75, 0.25, 0.2907], ["In", 0.5, 0.5, 0.2907], ["In", 0.75, 0.75, 0.2907], ["Sb", 0.125, 0.375, 0.2423], ["Sb", 0.375, 0.125, 0.2423], ["Sb", 0.125, 0.875, 0.2423], ["Sb", 0.375, 0.625, 0.2423], ["Sb", 0.625, 0.375, 0.2423], ["Sb", 0.875, 0.125, 0.2423], ["Sb", 0.625, 0.875, 0.2423], ["Sb", 0.875, 0.625, 0.2423], ["In", 0.0, 0.25, 0.1938], ["In", 0.25, 0.0, 0.1938], ["In", 0.0, 0.75, 0.1938], ["In", 0.25, 0.5, 0.1938], ["In", 0.5, 0.25, 0.1938], ["In", 0.75, 0.0, 0.1938], ["In", 0.5, 0.75, 0.1938], ["In", 0.75, 0.5, 0.1938], ["Sb", 0.125, 0.125, 0.1454], ["Sb", 0.375, 0.375, 0.1454], ["Sb", 0.125, 0.625, 0.1454], ["Sb", 0.375, 0.875, 0.1454], ["Sb", 0.625, 0.125, 0.1454], ["Sb", 0.875, 0.375, 0.1454], ["Sb", 0.625, 0.625, 0.1454], ["Sb", 0.875, 0.875, 0.1454], ["In", 0.9998, 0.9962, 0.0954], ["In", 0.2606, 0.242, 0.0993], ["In", 0.0053, 0.4981, 0.0966], ["In", 0.2463, 0.7504, 0.0941], ["In", 0.5051, 0.9962, 0.0977], ["In", 0.7432, 0.2535, 0.0989], ["In", 0.5081, 0.4989, 0.0939], ["In", 0.7567, 0.7395, 0.0943], ["Sb", 0.1337, 0.3631, 0.0519], ["Sb", 0.4072, 0.1444, 0.0517], ["Sb", 0.1233, 0.8783, 0.0414], ["Sb", 0.386, 0.6328, 0.0458], ["Sb", 0.6468, 0.3744, 0.0408], ["Sb", 0.8465, 0.1095, 0.0547], ["Sb", 0.6164, 0.8614, 0.0468], ["Sb", 0.8835, 0.6104, 0.0419], ["In", 0.0023, 0.2172, 0.0182], ["In", 0.274, 0.0172, 0.0114], ["In", 0.9959, 0.7442, 0.991], ["In", 0.293, 0.4619, 0.0103], ["In", 0.5117, 0.2781, 0.9852], ["In", 0.7164, 0.998, 0.9974], ["In", 0.4565, 0.8023, 0.9927], ["In", 0.8275, 0.4322, 0.9941], ["O", 0.2472, 0.9358, 0.8114], ["O", 0.8682, 0.3409, 0.828], ["Al", 0.7819, 0.9343, 0.5552], ["O", 0.3302, 0.6048, 0.8045], ["Al", 0.8983, 0.019, 0.7994], ["Al", 0.2272, 0.7859, 0.6968], ["N", 0.1186, 0.4588, 0.843], ["N", 0.7432, 0.2319, 0.8956], ["N", 0.7123, 0.5282, 0.8675], ["N", 0.8842, 0.9016, 0.5979], ["N", 0.4178, 0.3344, 0.5033], ["N", 0.3729, 0.3534, 0.9754], ["O", 0.6897, 0.598, 0.678], ["Hf", 0.0929, 0.0125, 0.7258], ["N", 0.8941, 0.8904, 0.5182], ["Hf", 0.9645, 0.474, 0.8428], ["O", 0.3773, 0.2042, 0.6574], ["N", 0.8775, 0.3905, 0.5118], ["O", 0.117, 0.0064, 0.8621], ["O", 0.84, 0.4427, 0.6947], ["O", 0.2053, 0.6718, 0.5183], ["O", 0.24, 0.1453, 0.8981], ["Hf", 0.8496, 0.7445, 0.6041], ["Hf", 0.414, 0.4421, 0.9206], ["N", 0.552, 0.7172, 0.863], ["O", 0.9628, 0.3607, 0.8885], ["O", 0.8622, 0.2168, 0.6776], ["O", 0.1197, 0.2185, 0.8317], ["Hf", 0.1047, 0.6288, 0.5538], ["O", 0.3465, 0.828, 0.6759], ["Al", 0.044, 0.6406, 0.6685], ["O", 0.6894, 0.2993, 0.6463], ["O", 0.0312, 0.03, 0.7799], ["O", 0.6763, 0.4269, 0.7504], ["O", 0.2822, 0.5102, 0.9507], ["Hf", 0.2744, 0.2534, 0.9461], ["Hf", 0.1854, 0.3295, 0.8616], ["O", 0.808, 0.7153, 0.858], ["Al", 0.5733, 0.6233, 0.7578], ["O", 0.5526, 0.7428, 0.6797], ["Hf", 0.2413, 0.6409, 0.9296], ["Hf", 0.6385, 0.9577, 0.8033], ["Hf", 0.4758, 0.8411, 0.7176], ["O", 0.0965, 0.6647, 0.9518], ["Al", 0.5717, 0.2112, 0.8105], ["Hf", 0.5128, 0.596, 0.666], ["O", 0.6955, 0.2229, 0.7974], ["Al", 0.6266, 0.815, 0.5854], ["Al", 0.3405, 0.083, 0.5726], ["Hf", 0.4396, 0.5973, 0.8492], ["Al", 0.9602, 0.6161, 0.7659], ["O", 0.0628, 0.7755, 0.5748], ["Hf", 0.2838, 0.6296, 0.6267], ["O", 0.7021, 0.6424, 0.7678], ["Hf", 0.7292, 0.4598, 0.6518], ["Al", 0.1505, 0.0568, 0.6416], ["O", 0.9768, 0.3373, 0.6448], ["O", 0.1947, 0.9198, 0.9232], ["N", 0.3374, 0.3156, 0.8904], ["Hf", 0.7265, 0.172, 0.5727], ["O", 0.2794, 0.7696, 0.5952], ["Hf", 0.1766, 0.8596, 0.8618], ["O", 0.0496, 0.3597, 0.7142], ["N", 0.2156, 0.117, 0.5977], ["Al", 0.9909, 0.8912, 0.5594], ["O", 0.3511, 0.608, 0.6806], ["Hf", 0.1826, 0.6054, 0.8313], ["Hf", 0.8868, 0.2177, 0.8699], ["N", 0.1338, 0.1388, 0.6887], ["N", 0.1581, 0.7204, 0.6564], ["N", 0.8027, 0.0057, 0.9464], ["Al", 0.2681, 0.3799, 0.7634], ["Al", 0.471, 0.0402, 0.9493], ["O", 0.2728, 0.0216, 0.6704], ["O", 0.4829, 0.9689, 0.6761], ["O", 0.023, 0.6021, 0.7205], ["O", 0.6493, 0.2568, 0.5316], ["O", 0.8974, 0.909, 0.8295], ["O", 0.2104, 0.1266, 0.9711], ["N", 0.7113, 0.7641, 0.624], ["Al", 0.3703, 0.9458, 0.6505], ["O", 0.979, 0.972, 0.6925], ["O", 0.7911, 0.117, 0.6233], ["Hf", 0.8993, 0.0051, 0.6443], ["O", 0.1978, 0.4911, 0.7488], ["Hf", 0.1656, 0.0831, 0.8147], ["Al", 0.0231, 0.6947, 0.9071], ["O", 0.3265, 0.1117, 0.8276], ["O", 0.0002, 0.5251, 0.5909], ["O", 0.4748, 0.5872, 0.9168], ["O", 0.0643, 0.9953, 0.5436], ["O", 0.4647, 0.4496, 0.8591], ["O", 0.8877, 0.508, 0.7775], ["Hf", 0.3893, 0.1507, 0.8806], ["Al", 0.1521, 0.8112, 0.6144], ["O", 0.1978, 0.3188, 0.6435], ["O", 0.0106, 0.5628, 0.5175], ["Hf", 0.4976, 0.869, 0.8746], ["Al", 0.5658, 0.6869, 0.9176], ["O", 0.1962, 0.5438, 0.5918], ["Hf", 0.0872, 0.4096, 0.6125], ["O", 0.6071, 0.1484, 0.6846], ["O", 0.1648, 0.8772, 0.7296], ["O", 0.9841, 0.1703, 0.5189], ["O", 0.5101, 0.3392, 0.6925], ["O", 0.5482, 0.5753, 0.8055], ["O", 0.3136, 0.7507, 0.9569], ["Al", 0.14, 0.2777, 0.6906], ["Hf", 0.7981, 0.6012, 0.9108], ["O", 0.5001, 0.3457, 0.5947], ["Hf", 0.3946, 0.0149, 0.7884], ["O", 0.4534, 0.0146, 0.8973], ["O", 0.5374, 0.0841, 0.8017], ["O", 0.2314, 0.0769, 0.7577], ["N", 0.0186, 0.8111, 0.8738], ["O", 0.86, 0.3106, 0.747], ["N", 0.7788, 0.461, 0.9379], ["Al", 0.0977, 0.488, 0.715], ["Al", 0.8218, 0.2552, 0.7914], ["O", 0.6926, 0.8138, 0.8003], ["O", 0.8412, 0.0513, 0.8764], ["N", 0.9997, 0.1111, 0.6197], ["O", 0.381, 0.4418, 0.754], ["O", 0.1874, 0.762, 0.8129], ["O", 0.9969, 0.9679, 0.9263], ["O", 0.794, 0.4854, 0.6022], ["Al", 0.2441, 0.8317, 0.7727], ["O", 0.7181, 0.8142, 0.5457], ["O", 0.4749, 0.7173, 0.7538], ["Hf", 0.3576, 0.5938, 0.7432], ["O", 0.8504, 0.6607, 0.5523], ["O", 0.8559, 0.2601, 0.5784], ["N", 0.0239, 0.6249, 0.8138], ["O", 0.5449, 0.5104, 0.5417], ["O", 0.6869, 0.6766, 0.9361], ["Al", 0.5092, 0.4814, 0.5886], ["N", 0.9891, 0.1712, 0.9162], ["O", 0.4196, 0.5673, 0.6116], ["Hf", 0.9351, 0.7519, 0.8288], ["O", 0.7724, 0.063, 0.5402], ["O", 0.5034, 0.2326, 0.8563], ["Al", 0.9267, 0.0721, 0.9488], ["Hf", 0.6736, 0.6521, 0.8327], ["O", 0.4868, 0.9063, 0.8172], ["O", 0.5011, 0.7801, 0.58], ["O", 0.2911, 0.3431, 0.8135], ["Al", 0.9487, 0.2888, 0.5392], ["Hf", 0.2994, 0.1422, 0.7077], ["O", 0.7736, 0.0261, 0.6858], ["O", 0.8922, 0.7355, 0.7685], ["O", 0.6404, 0.9654, 0.866], ["Hf", 0.0766, 0.138, 0.5689], ["O", 0.745, 0.8118, 0.7133], ["O", 0.8878, 0.149, 0.8121], ["Al", 0.3865, 0.8395, 0.5709], ["O", 0.1212, 0.9314, 0.6281], ["O", 0.5555, 0.375, 0.9312], ["O", 0.4935, 0.3099, 0.7913], ["Hf", 0.5307, 0.3995, 0.7435], ["O", 0.1552, 0.6887, 0.8823], ["Al", 0.3156, 0.872, 0.9339], ["O", 0.3624, 0.8673, 0.5195], ["Al", 0.9136, 0.2245, 0.6262], ["Al", 0.2835, 0.2309, 0.6197], ["Al", 0.5285, 0.0269, 0.5826], ["O", 0.1463, 0.3242, 0.9258], ["O", 0.5779, 0.1505, 0.5987], ["N", 0.0658, 0.3049, 0.5692], ["Hf", 0.8963, 0.9034, 0.8942], ["N", 0.5116, 0.5467, 0.7213], ["O", 0.638, 0.9525, 0.5839], ["Hf", 0.8814, 0.5141, 0.5561], ["O", 0.5861, 0.4907, 0.6317], ["O", 0.4197, 0.1658, 0.9439], ["O", 0.4288, 0.0992, 0.7363], ["O", 0.6025, 0.0629, 0.9551], ["Al", 0.4176, 0.3382, 0.8364], ["O", 0.9528, 0.3335, 0.9775], ["N", 0.3982, 0.9688, 0.598], ["Al", 0.7388, 0.1597, 0.6701], ["O", 0.3624, 0.8927, 0.7535], ["O", 0.3622, 0.2203, 0.5777], ["O", 0.7835, 0.9884, 0.7706], ["O", 0.2449, 0.2852, 0.7261], ["Al", 0.538, 0.0541, 0.7096], ["O", 0.2608, 0.718, 0.7399], ["O", 0.0185, 0.083, 0.9862], ["Al", 0.763, 0.7586, 0.7609], ["Al", 0.012, 0.3064, 0.9314], ["Al", 0.8058, 0.4376, 0.7469], ["Hf", 0.4909, 0.2509, 0.5444], ["Hf", 0.7075, 0.077, 0.9047], ["Al", 0.731, 0.9489, 0.7237], ["Hf", 0.6893, 0.3888, 0.9007], ["O", 0.3014, 0.5748, 0.8779], ["Al", 0.9187, 0.3292, 0.6976], ["N", 0.3856, 0.9454, 0.9727], ["O", 0.5161, 0.8076, 0.9331], ["Hf", 0.1238, 0.0635, 0.9242], ["O", 0.9335, 0.6871, 0.6464], ["O", 0.107, 0.516, 0.664], ["O", 0.9523, 0.5834, 0.8893], ["N", 0.5932, 0.9485, 0.7395], ["O", 0.913, 0.7518, 0.9357], ["Al", 0.6896, 0.7321, 0.6741], ["O", 0.3412, 0.8399, 0.8824], ["N", 0.4603, 0.086, 0.5374], ["Hf", 0.5346, 0.261, 0.6454]]}, "definitions": "The barrier for holes is the channel's valence edge less the insulator's, and that for electrons is the insulator's conduction edge less the channel's. By our own rule, the glass's valence edge passes over one filled level for every 20 anions, which in oxides usually puts it 0.2 to 0.7 eV under the highest, and with nitrogen can put it further. Its conduction edge passes over up to as many empty levels that are spread over fewer than ten atoms.", "notes_on_the_results": {"caveats": ["The channel has next to no gap in this calculation, and any that the real one has would lower the barrier for electrons."]}, "run_times": ["r²SCAN and HSE06 on the channel's crystal in our DFT code (8 atoms): 59 s on 16 vCPUs (AMD EPYC).", "melt, quench and vibrations of the glass with PET-MAD, 6 runs (114 atoms): 3,104 to 4,281 s each on 4 vCPUs (AMD EPYC).", "r²SCAN relaxation of the glass in our DFT code, 6 runs (114 atoms): 205 to 747 s each on 16 vCPUs (Intel Xeon).", "levels of the glass in our DFT code, once with HSE06 and twice with dielectric-dependent PBE0, 6 runs (114 atoms): 409 to 640 s each on 16 vCPUs (AMD EPYC).", "melt and quench of the insulator on the channel with PET-MAD, 10 runs (296 atoms): 1,260 to 3,901 s each on 16 vCPUs (AMD EPYC).", "r²SCAN relaxation of the stack in our DFT code, 10 runs (296 atoms): 622 to 1,046 s each on 16 vCPUs (AMD EPYC, Intel Xeon)."]}